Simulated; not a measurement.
{"formula": "LiIrCl6", "space_group": "C2", "property": "magnetic ground state among collinear orders", "method": {"name": "r²SCAN+rVV10", "program": "The DFT code, and the DFT code for spin–orbit coupling, in r²SCAN's locally collinear form", "known_error": "On oxides and halides that come out as metals without a U in our tests, it told rightly whether a magnet has a net moment or is an antiferromagnet in 25 of 44, and gave moments to 32 of 38 that have no magnetic order. Its competing phases and elements may have used any of our builds. Put on one zero, their energies agreed within 0.13 meV per atom in nine of ten, but about one magnetic run in fifty ended in another state."}, "notes": ["The moments are spins alone, and a site's is that within a sphere whose radius is about 0.4 of its atom's shortest bond. That holds only a third to three quarters of a 4d or 5d ion's spin.", "A label such as Cl1 counts that element's sites, in the structure's order.", "The values with spin–orbit coupling rest on a further run, with no atom moved and the spins started along c. All the others leave it out.", "Without a U, r²SCAN+rVV10 can turn an insulating oxide or halide with moments into a metal.", "The magnetic orders were compared without spin–orbit coupling, which is strong on Ir, and can change which is lowest.", "r²SCAN+rVV10 can give a metal moments that are too large, or that the real one lacks, and can choose the wrong order."], "caution": "Some of these results are doubtful; see the notes after them.", "structure": {"cell": {"a": 6.044, "b": 10.48, "c": 5.934, "beta": 109.95}, "sites": [["Li", "2a", 0, 0, 0], ["Ir", "2a", 0, 0.331, 0], ["Cl", "4c", 0.2331, 0.3321, 0.7648], ["Cl", "4c", 0.2321, 0.1751, 0.2417], ["Cl", "4c", 0.2366, 0.4859, 0.2405]], "relaxed_in": "r²SCAN+rVV10", "starting_structure": "a guess, made by putting other elements into another crystal's structure, and relaxing or resizing it with learned potentials"}, "values": {"magnetic_order": "antiferromagnetic", "kind_of_order_is_decided_in_this_method": true, "net_moment_μB_per_formula_unit": 0.0, "site_moments_μB": {"Ir": [0.8, -0.8], "Cl1": [0.11, -0.11], "Cl2": [0.1, -0.1], "Cl3": [0.1, -0.1]}, "with_spin_orbit": {"sizes_of_spin_moments_μB": {"Ir": 0.63}}, "without_it_on_the_same_k_points": {"sizes_of_spin_moments_μB": {"Ir": 0.8}}, "list_of_orders": [{"order": "the ground state's order (spins opposed in all of the Ir–Ir pairs at 5.94 Å, none at 6.05 Å and all at 6.90 Å)", "energy_meV_per_magnetic_atom": -9.0}, {"order": "parallel spins", "energy_meV_per_magnetic_atom": 0}, {"order": "spins opposed in none of the Ir–Ir pairs at 5.94 Å, 2/3 at 6.05 Å and all at 6.90 Å", "energy_meV_per_magnetic_atom": 18.1}, {"order": "spins opposed in all of the Ir–Ir pairs at 5.94 Å, 2/3 at 6.05 Å and none at 6.90 Å", "energy_meV_per_magnetic_atom": 24}]}, "ground_state": {"method": "r²SCAN+rVV10", "program": "The DFT code, and the DFT code for spin–orbit coupling, in r²SCAN's locally collinear form", "energy_above_hull_meV_per_atom": 10}, "notes_on_the_results": {"notes": ["By their coarse meshes of k-points, the list's energies can be several meV off.", "Spins are opposed in all of the Ir–Ir pairs at 5.93 Å and in none at 6.05 Å. The spins form alternating (001) layers, 5.6 Å apart.", "This is the lowest state found from seven collinear starts. The list's distances and energies, per Ir, are from rougher runs with fewer k-points, on the structure relaxed from parallel spins. With the two compared states relaxed and with the full k-points, this state lies 9.8 meV per Ir below parallel spins. The list leaves out further states, from +35 up.", "Spin–orbit coupling takes the ground state's density of states at the Fermi level from 0.44 to 0.16 per eV per atom. The states vary steeply with energy near the Fermi level, so their average can be far from the density at that level itself.", "By the formula's charges, its Ir has four 5d electrons, and in an octahedron spin–orbit coupling usually leaves such an ion with no moment (J = 0). So the real crystal may well have no moments on Ir, and no order of them. In our tests K₂OsBr₆ and Ba₂YIrO₆ kept their moments even with the coupling, though both are really non-magnetic (Warzanowski et al., doi:10.1103/PhysRevB.108.125120, 2023; and Hammerath et al., arXiv:1707.06027, 2017).", "The run with the coupling was started afresh, and also from larger moments. The starts ended within 0.1 meV per atom of each other, and the first is given. The spins' common axis was held where it started, and another may be lower in energy.", "With spin–orbit coupling, Ir's spin density can point many ways within each atom, and r²SCAN has no unique form for that. The run with it takes the locally collinear form, which follows the spin's direction at each point. The gap and Ir's spin can depend strongly on that choice, and on the code. The projected form, which is the DFT code's default and takes only the spin along one axis, tends to give narrower gaps, and the multicollinear form wider ones. None is known to be the most accurate.", "The integral of the spin density's size, whatever its direction, is 1.48 μB per formula unit with the coupling and 1.88 without it."]}}